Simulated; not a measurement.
{"formula": "YSc2Ru", "space_group": "Immm", "property": "orbital make-up of the electronic states", "method": {"name": "r²SCAN, with Löwdin's projections of the states", "program": "our DFT code", "known_error": "In our tests on 61 crystals, our DFT code and VASP agreed within 0.05 eV on a centre and 1 point on a share nine times in ten, but another choice of orbitals often changes a share by 10 to 60% of itself, and typically moves a centre by 0.1 eV, or by 0.3 for an early metal's d and 0.7 for a metal's p."}, "notes": ["Our DFT code projects the states on free atoms' orbitals, made orthogonal by Löwdin's method, and our own script averages over energy, so counts and shares are approximate.", "A shell's centre is the mean energy of the middle 80% of its filled states, over all its element's atoms, and its marks are the means around their 10% and 90% points. Its count includes its share of the bonds, so a formally empty shell has one too.", "Energies are from the Fermi level, and states are counted down to −12 eV, or −17 for Y 4d and Sc 3d. A shell may have gaps between its marks, so its centre is a mean and needn't be a level. Weight in a distant band can pull a mark far out, and the centre too.", "Densities of states are of both spins, and are converged to about 5%, except beside narrow peaks and in dips. Those at the Fermi level are averaged over about 0.1 eV, so beside a steep edge they take in its tail.", "The rest of the states lies in shells that aren't named, such as most elements' outer s, or in no orbital, as between the atoms. Most metals' empty p shells aren't projected on, so their neighbours' counts and shares take in part of that weight.", "The d shells of Y and Sc are wide enough to take in part of the neighbours' states, so their weight in the filled states and at the Fermi level can be too high."], "structure": {"cell": {"a": 3.393, "b": 5.091, "c": 10.366}, "sites": [["Y", "2a", 0, 0, 0], ["Sc", "4j", 0.5, 0, 0.3014], ["Ru", "2c", 0.5, 0.5, 0]], "relaxed_in": "r²SCAN", "starting_structure": "a calculated one from the Alexandria database"}, "values": {"filled_shells": {"Y 4d": {"electrons_per_atom": 2.1, "centre_eV": -1.59, "lower_mark_eV": -2.9, "upper_mark_eV": -0.3}, "Sc 3d": {"electrons_per_atom": 1.8, "centre_eV": -1.3, "lower_mark_eV": -2.7, "upper_mark_eV": -0.2}, "Ru 4d": {"electrons_per_atom": 7.6, "centre_eV": -2.03, "lower_mark_eV": -2.9, "upper_mark_eV": -1.2}}, "states_at_the_fermi_level_per_eV_per_atom": 0.9, "mean_states_per_eV_per_atom_in_ranges_from_the_fermi_level": {"−1.5 to 0 eV": 0.92, "−0.3 to 0 eV": 0.85, "0 to 0.3 eV": 0.94, "0 to 1.5 eV": 0.95}, "shares_at_the_fermi_level_percent": {"Sc 3d": 60, "Y 4d": 19, "Ru 4d": 6, "the rest": 16}, "states_at_the_fermi_level_per_eV_per_atom_of_its_element": {"Y 4d": 0.67, "Sc 3d": 1.08, "Ru 4d": 0.22}}, "ground_state": {"method": "r²SCAN", "program": "our DFT code", "energy_above_hull_meV_per_atom": 76, "magnetic_order": "none"}, "notes_on_the_results": {"notes": ["Within 1.5 eV of the Fermi level the density of states, per eV and atom and averaged over about 0.1 eV, is highest (1.62) at the upper end of that range. Within 1.5 eV of the Fermi level it is lowest (0.44) at +0.75 eV."]}, "run_times": {"this_property": ["Our DFT code, r²SCAN single point with density of states (4 atoms, 11×11×11 k-mesh, 20×20×20 k-mesh for the density of states): 36 s on 16 vCPUs (Intel Xeon)."]}}